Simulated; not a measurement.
{"formula": "Sr2NiRuO6", "space_group": "P4/mnc", "property": "Mössbauer parameters", "of": {"nucleus": "99Ru"}, "method": {"name": "r²SCAN", "program": "dft", "known_error": "In our tests its isomer shifts missed 11 measured ones by 0.06 mm/s on average, of a range of 1.9."}, "notes": ["The parameters are for atoms at rest. Velocities are for the γ ray of 89.4 keV. They are calculated without the U, on the structure and in the magnetic order that r²SCAN+U gave. The coupling is eQVzz, for the excited level's tabulated quadrupole moment Q of +231 mb (Stone, IAEA, INDC(NDS)-0833, 2021).", "The hyperfine field rests on the calculated magnetic order, leaves out its orbital and dipolar parts, which can be as large, and isn't given as a value. In our tests on two oxides, with parallel spins, it was 0.9 and 2.9 times the measured one.", "The isomer shift is against Ru metal, from the density at the nucleus by a straight line that is fitted to the measured shifts of 11 sites. Four of those are complex ions, which we calculated in salts of our own choice. We haven't compared this nucleus's calculated couplings with measured ones.", "The gradients are those of the magnetic state, whose order, uneven filling of the orbitals or slight distortion can give a site a gradient or an asymmetry that the structure's symmetry forbids.", "The gradient at Ru depends on how its open d shell is filled, which spin–orbit coupling, left out here, can change. In our tests on four salts of Fe with nearly degenerate d orbitals, the splittings were mostly 1.6 to 3 times too large.", "The remaining notes are on the crystal's structure and ground state.", "r²SCAN+U can choose the wrong magnetic order, or give one to a crystal that really has none."], "caution": "The crystal's structure or ground state is in some doubt; see the notes after the results.", "structure": {"cell": {"a": 5.512, "c": 7.915}, "sites": [["Sr", "4d", 0, 0.5, 0.25], ["Ni", "2a", 0, 0, 0], ["Ru", "2b", 0, 0, 0.5], ["O", "4e", 0, 0, 0.2573], ["O", "8h", 0.2284, 0.286, 0]], "relaxed_in": "r²SCAN+U (U = 2.4 eV on Ni)", "starting_structure": "a calculated one from the Alexandria database"}, "values": {"sites": {"Ru": {"isomer_shift_mm_per_s": 0.25, "quadrupole_coupling_mm_per_s": -0.13, "Vzz_1e21_V_per_m2": -1.73, "asymmetry": 0, "Vzz_axis": "along c (towards a neighbouring O)", "contact_hyperfine_field_T": null}}}, "ground_state": {"method": "r²SCAN+U", "program": "dft", "energy_above_hull_meV_per_atom": 10, "magnetic_order": "ferromagnetic"}, "notes_on_the_results": {"notes": ["At Ru the calculation gives a contact hyperfine field of −20.5 T, counted as positive along the crystal's net spin moment.", "By Löwdin's projections, Ru's d orbitals hold 5.95 electrons, and dxy + dx²−y² − (dxz + dyz)/2 − dz² is −0.07, with z along the axis of Vzz. These counts move charge from anions to cations, so they compare only between sites with like neighbours, and to about 0.03 electron. A positive imbalance makes Vzz more positive, but uneven p orbitals, which aren't counted, often outweigh it.", "The remaining notes are on the crystal's structure and ground state.", "The Ru ions lie on a symmetry axis and, by a rough count from the net moment, may have their d level partly filled. Uniform strains that split it led to no clearly lower state, but no run started from a Jahn–Teller distortion that alternates from ion to ion. So r²SCAN+U could have missed a gap that needs such a distortion, or an order of the orbitals or charges.", "The electrons with a U may settle in several states, and this is the lowest that a search found in this cell.", "The crystal comes out as a metal with its U, which suits insulators: a U favours moments, and an order of charges or orbitals that would open a gap can be missed.", "The ground state leaves out spin–orbit coupling, which is strong on Ru, and can change or remove the moments, and with them the order and any gap."]}, "run_times": {"this_property": ["r²SCAN single point (20 atoms, 36 k-points, spin-polarised): 37 s on 4 vCPUs (Intel Xeon).", "r²SCAN single point, 2 runs (20 atoms, 392 k-points, spin-polarised): 22 to 42 s each on 16 vCPUs (AMD EPYC).", "r²SCAN single point with electric field gradients, 2 runs (20 atoms, spin-polarised): 34 s (392 k-points) and 1.8 min (768 k-points) on 16 vCPUs (Intel Xeon).", "Together these used 57 vCPU-minutes."]}}